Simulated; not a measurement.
{"series": "Rh(C2H4)(Cp)* → Rh(Cp)* + C2H4* (Cp is cyclopentadienyl, C5H5), on the clean faces of conductors", "what_changes": "the face", "about": "These values are gathered from the members' own records, and the series may have further members that aren't given here. A pair of members is compared in the methods that have both. The methods disagree on it if two put it in opposite orders, each by more than any stated margin, and it's otherwise too close to tell if one is within that margin. Signs are counted likewise. A percentage is null where the mean size is within the margin. Agreement between methods doesn't show that they're right.", "quantities": [{"quantity": "the reaction's energy, in eV", "methods_and_checks": ["Plane-wave PAW DFT. rev-vdW-DF2 made the structures and vibrations, from starts that learned potentials proposed, and r²SCAN+rVV10, optB88-vdW and RPBE are single points on those structures. optB88-vdW is close kin to rev-vdW-DF2, so their agreement shows little, and RPBE has no dispersion, so it binds large fragments too weakly. A star marks what is adsorbed. Each fragment is alone in its cell on a clean face, where a film that grows is crowded and rough. Energies are electronic, with no zero-point energy unless they say so. Against 9 binding energies of H, O and small molecules on Ru, Rh and Ir, derived from measurements, the mean absolute error was 0.33 eV (29% of the mean size) in rev-vdW-DF2, 0.49 (43%) in r²SCAN+rVV10, 0.33 (29%) in optB88-vdW and 0.29 (25%) in RPBE. In rev-vdW-DF2, all of them were too strong. RPBE's error is mostly that of NH₃ and two alkanes, which it binds too weakly or not at all. In rev-vdW-DF2, 7 differences between them of over 0.2 eV (0.61 on average) were 25% off, and 100% had the right sign. So rev-vdW-DF2 missed our pass mark (0.2 eV and 25%, with differences under 50% off and 85% right in sign). Trends between faces are barely tested. No measured case had a halogen, a precursor or a large ligand, or was on Mo or a compound. In all 26 whole reactions that were checked against tabulated enthalpies (of metal halides, carbonyls and RuO₄), all four methods put the way from the gaseous precursor to the film too far uphill, by a mean 1.6 to 1.9 eV a molecule (47% to 57% of the mean size). Their spread doesn't show this error, and how it's shared among the steps is unknown."], "members": [{"member": "MnP-type RhSi(011)", "rev-vdW-DF2": -0.68, "r²SCAN+rVV10": -0.73, "optB88-vdW": -0.72, "RPBE": -1.12}, {"member": "Rh(100)", "note": "Rh(C2H4)(Cp)* is 0.37 eV higher in rev-vdW-DF2 in the lowest pose found with no bond past the usual limit. Rh(C2H4)(Cp)* has a pose 0.18 eV lower in rev-vdW-DF2 that counts as broken, though its Rh–C distance is only 2.74 Å, so its energy depends on where a bond is taken to end.", "rev-vdW-DF2": 0.23, "r²SCAN+rVV10": 0.38, "optB88-vdW": 0.1, "RPBE": -0.54}, {"member": "Rh(111)", "note": "Rh(C2H4)(Cp)* has a ring that lies on the slab, and holds its Rh by only one carbon, so it's well on the way to splitting.", "rev-vdW-DF2": -0.08, "r²SCAN+rVV10": -0.01, "optB88-vdW": -0.18, "RPBE": -0.8}, {"member": "Rh(211)", "note": "Rh(C2H4)(Cp)* has a ring that lies on the slab, and holds its Rh by only one carbon, so it's well on the way to splitting. Rh(Cp)* has a ring that lies on the slab, and holds its Rh by only one carbon, so it's well on the way to splitting.", "rev-vdW-DF2": -0.78, "r²SCAN+rVV10": -0.85, "optB88-vdW": -0.73, "RPBE": -0.93}, {"member": "RhAl(110)", "rev-vdW-DF2": -0.48, "r²SCAN+rVV10": -0.49, "optB88-vdW": -0.53, "RPBE": -0.94}], "agreement": {"margin": 0.05, "all methods but RPBE": {"on_each_member's_sign": {"agree": 4, "disagree": 0, "too_close_to_tell": 1}, "on_each_pair's_order": {"agree": 9, "disagree": 0, "too_close_to_tell": 1}}, "all methods": {"on_each_member's_sign": {"agree": 3, "disagree": 1, "too_close_to_tell": 1}, "on_each_pair's_order": {"agree": 8, "disagree": 1, "too_close_to_tell": 1}}, "r²SCAN+rVV10 against rev-vdW-DF2": {"on_each_member's_sign": {"agree": 4, "disagree": 0, "too_close_to_tell": 1}, "on_each_pair's_order": {"agree": 10, "disagree": 0}, "mean_difference": 0.018, "mean_absolute_difference_as_percent_of_the_mean_size": 15.6, "mean_absolute_difference_in_changes_between_members_as_percent_of_their_mean_size": 21.4}, "optB88-vdW against rev-vdW-DF2": {"on_each_member's_sign": {"agree": 5, "disagree": 0}, "on_each_pair's_order": {"agree": 9, "disagree": 0, "too_close_to_tell": 1}, "mean_difference": -0.054, "mean_absolute_difference_as_percent_of_the_mean_size": 16.4, "mean_absolute_difference_in_changes_between_members_as_percent_of_their_mean_size": 16.0}, "RPBE against rev-vdW-DF2": {"on_each_member's_sign": {"agree": 4, "disagree": 1}, "on_each_pair's_order": {"agree": 8, "disagree": 1, "too_close_to_tell": 1}, "mean_difference": -0.508, "mean_absolute_difference_as_percent_of_the_mean_size": 112.9, "mean_absolute_difference_in_changes_between_members_as_percent_of_their_mean_size": 58.0}}}, {"quantity": "the barrier, as the rise from the reactants to the highest of them, the top and the products, in eV", "methods_and_checks": ["Plane-wave PAW DFT. rev-vdW-DF2 made the structures and vibrations, from starts that learned potentials proposed, and r²SCAN+rVV10, optB88-vdW and RPBE are single points on those structures. optB88-vdW is close kin to rev-vdW-DF2, so their agreement shows little, and RPBE has no dispersion, so it binds large fragments too weakly. A star marks what is adsorbed. Each fragment is alone in its cell on a clean face, where a film that grows is crowded and rough. Energies are electronic, with no zero-point energy unless they say so. Against 15 barriers of small molecules on Ru, Rh, Ir and NiAl, derived from measurements (three are those of functionals that match molecular beams, one of them RPBE), the mean absolute error was 0.41 eV (46% of the mean size) in rev-vdW-DF2, 0.50 (55%) in r²SCAN+rVV10, 0.35 (39%) in optB88-vdW and 0.16 (18%) in RPBE. On average rev-vdW-DF2 put the 7 from the gas 0.56 eV (77%) too low, the 5 splittings on the surface 0.29 eV (31%) too low and the 3 recombinations 0.28 eV (22%) too high. In rev-vdW-DF2, 29 differences between them of over 0.2 eV (0.87 on average) were 58% off, and 86% had the right sign. So rev-vdW-DF2 missed our pass mark (0.2 eV and 25%, with differences under 50% off and 85% right in sign). RPBE met it. Trends between faces are barely tested. No measured case had a halogen, a precursor or a large ligand, or was on Mo or a silicide. In all 26 whole reactions that were checked against tabulated enthalpies (of metal halides, carbonyls and RuO₄), all four methods put the way from the gaseous precursor to the film too far uphill, by a mean 1.6 to 1.9 eV a molecule (47% to 57% of the mean size). Their spread doesn't show this error, and how it's shared among the steps is unknown."], "members": [{"member": "MnP-type RhSi(011)", "rev-vdW-DF2": 0.54, "r²SCAN+rVV10": 0.58, "optB88-vdW": 0.47, "RPBE": 0.38}, {"member": "Rh(100)", "note": "The Rh–C distance is already 2.60 Å in the minimum before this saddle, as such a bond is stretched in the reactant too. Rh(C2H4)(Cp)* is 0.37 eV higher in rev-vdW-DF2 in the lowest pose found with no bond past the usual limit. Rh(C2H4)(Cp)* has a pose 0.18 eV lower in rev-vdW-DF2 that counts as broken, though its Rh–C distance is only 2.74 Å, so its energy depends on where a bond is taken to end. ", "rev-vdW-DF2": 0.64, "r²SCAN+rVV10": 0.7, "optB88-vdW": 0.6}, {"member": "Rh(111)", "note": "Rh(C2H4)(Cp)* has a ring that lies on the slab, and holds its Rh by only one carbon, so it's well on the way to splitting.", "rev-vdW-DF2": 0.44, "r²SCAN+rVV10": 0.43, "optB88-vdW": 0.5, "RPBE": 0.59}, {"member": "Rh(211)", "note": "Rh(C2H4)(Cp)* has a ring that lies on the slab, and holds its Rh by only one carbon, so it's well on the way to splitting. Rh(Cp)* has a ring that lies on the slab, and holds its Rh by only one carbon, so it's well on the way to splitting.", "optB88-vdW": 0.32, "RPBE": 0.34}, {"member": "RhAl(110)", "note": "On the lowest proposed path DFT found no saddle, and its start relaxed straight to the products. ", "r²SCAN+rVV10": 0.62, "optB88-vdW": 0.56, "RPBE": 0.34}]}]}